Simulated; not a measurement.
{"formula": "Sc2PdS", "space_group": "Cmcm", "property": "electric field gradients and quadrupole couplings", "method": {"name": "r²SCAN", "program": "dft", "known_error": "In our tests on 74 crystals, 83 quadrupole couplings of various elements lay typically 10% from the measured ones, and within 25% four times in five, though small ones can be far off."}, "notes": ["The gradients are for atoms at rest. Vzz is the tensor's principal value of largest size. A coupling is the size of eQVzz/h, for the isotope's tabulated quadrupole moment Q (Stone, IAEA, INDC(NDS)-0833, 2021). A site's number counts its element's sites in the structure's order."], "caution": "Some of these results are doubtful; see the notes after them.", "values": {"sites": {"Sc1": {"Vzz_1e21_V_per_m2": 0.47, "asymmetry": 0.5, "Vzz_axis": "along b (towards a neighbouring S)", "isotope": "45Sc", "quadrupole_coupling_size_MHz": 2.47, "highest_NQR_line_MHz": 0.516}, "Sc2": {"Vzz_1e21_V_per_m2": -2.07, "asymmetry": 0.17, "Vzz_axis": "along b (towards a neighbouring S)", "isotope": "45Sc", "quadrupole_coupling_size_MHz": 11.0, "highest_NQR_line_MHz": 2.35}, "Pd": {"Vzz_1e21_V_per_m2": null}, "S": {"Vzz_1e21_V_per_m2": 1.2, "asymmetry": 0.65, "isotope": "33S", "quadrupole_coupling_size_MHz": 2.02, "highest_NQR_line_MHz": 1.08}}}, "structure": {"cell": {"a": 3.601, "b": 21.443, "c": 3.807}, "sites": [["Sc", "4c", 0, 0.0713, 0.25], ["Sc", "4c", 0, 0.3131, 0.25], ["Pd", "4c", 0, 0.4524, 0.25], ["S", "4c", 0, 0.1925, 0.25]], "relaxed_in": "r²SCAN", "starting_structure": "a guess, made by putting other elements into a known structure and scaling its cell"}, "ground_state": {"method": "r²SCAN", "program": "dft", "energy_above_hull_meV_per_atom": 36, "magnetic_order": "none"}, "notes_on_the_results": {"notes": ["In 10²¹ V/m², Vzz comes out as −18.8 (asymmetry 0.38) at Pd. That isn't given as a value, since it's what is left of large parts that cancel, on which our codes have disagreed.", "At S, a coarser mesh of k-points may change the gradient by up to a quarter, or by 0.04 × 10²¹ V/m² where it is small."]}, "run_times": {"this_property": ["r²SCAN single point with electric field gradients, 2 runs (8 atoms): 12 s (1,512 k-points) and 20 s (2,750 k-points) on 16 vCPUs (AMD EPYC)."]}}